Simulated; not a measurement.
{"formula": "Fe2TiSi", "space_group": "P4/mmm", "property": "Mössbauer parameters", "of": {"nucleus": "57Fe"}, "method": {"name": "r²SCAN", "program": "dft", "known_error": "In our tests its isomer shifts missed 37 measured ones by 0.07 mm/s on average, and its splittings were typically a quarter off, but far more in FeSi, FeP and FeSe and where d orbitals are nearly degenerate."}, "notes": ["The parameters are for atoms at rest. Velocities are for the γ ray of 14.41 keV. The splitting has the sign of eQVzz, for the excited level's tabulated quadrupole moment Q of +160 mb (Stone, IAEA, INDC(NDS)-0833, 2021).", "The isomer shift is against α-iron, at room temperature, from the density at the nucleus by a straight line that is fitted to the measured shifts of 37 sites.", "Where the asymmetry is near 1, the signs and Vzz's axis say little.", "The remaining notes are on the crystal's structure and ground state.", "r²SCAN puts the magnetic metals Cr, Fe and Co too low in energy beside many of their compounds, so one that has been made can seem unstable, most of all where that element is among its competing phases."], "caution": "The crystal's structure or ground state is in some doubt; see the notes after the results.", "values": {"sites": {"Fe": {"isomer_shift_mm_per_s": 0.05, "quadrupole_splitting_mm_per_s": -0.39, "Vzz_1e21_V_per_m2": -2.05, "asymmetry": 0.95, "Vzz_axis": "at right angles to c"}}}, "structure": {"cell": {"a": 3.951, "c": 2.893}, "sites": [["Fe", "2e", 0, 0.5, 0.5], ["Ti", "1a", 0, 0, 0], ["Si", "1c", 0.5, 0.5, 0]], "relaxed_in": "r²SCAN", "starting_structure": "a calculated one from the Open Quantum Materials Database"}, "ground_state": {"method": "r²SCAN", "program": "dft", "energy_above_hull_meV_per_atom": 114, "magnetic_order": "none"}, "notes_on_the_results": {"notes": ["By Löwdin's projections, Fe's d orbitals hold 7.09 electrons, and dxy + dx²−y² − (dxz + dyz)/2 − dz² is −0.04, with z along the axis of Vzz. These counts move charge from anions to cations, so they compare only between sites with like neighbours, and to about 0.03 electron. A positive imbalance makes Vzz more positive, but uneven p orbitals, which aren't counted, often outweigh it.", "The remaining notes are on the crystal's structure and ground state.", "The crystal lies 114 meV per atom above another structure of this formula, one from the Materials Project in space group Fm-3m.", "The ground state's bands, in r²SCAN, touch or overlap only slightly, and that functional can close a real gap."]}, "run_times": {"this_property": ["r²SCAN single point with electric field gradients (4 atoms, 21,168 k-points): 19 s on 16 vCPUs (Intel Xeon).", "r²SCAN single point with electric field gradients (4 atoms, 8,550 k-points): 30 s on 4 vCPUs (Intel Xeon).", "r²SCAN single point (4 atoms, 4,608 k-points): 17 s on 4 vCPUs (Intel Xeon).", "Together these used 8.2 vCPU-minutes."]}}